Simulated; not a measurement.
{"formula": "SnNbTe2", "space_group": "P-6m2", "property": "plasma frequency and Fermi velocity", "method": {"name": "r²SCAN+rVV10", "program": "The DFT code and BoltzTraP2 26.3.1", "known_error": "In our tests on 28 metals, its plasma frequencies missed the measured ones by 13% in the median and were mostly too high, most of all in the magnets Fe and FeSn, at 1.7 and 2.6 times the measured."}, "notes": ["BoltzTraP2 interpolated the bands from 148 irreducible k-points. The sums over the Fermi surface are at 300 K, without spin–orbit coupling. The plasma frequency is Drude's, unscreened. All electrons are taken to have one mean free path λ, which isn't calculated. Correlations that make electrons heavier are left out."], "values": {"plasma_frequency_eV": 3.31, "rms_fermi_velocity_1e5_m_per_s": 4.27, "resistivity_times_mean_free_path_1e-16_ohm_m2": 24.2, "lowest_plasma_frequency_eV": 1.5, "highest_plasma_frequency_eV": 3.92, "resistivity_times_mean_free_path_along_best_axis_1e-16_ohm_m2": 18.0, "resistivity_times_mean_free_path_along_worst_axis_1e-16_ohm_m2": 77.3}, "structure": {"cell": {"a": 3.623, "c": 9.904}, "sites": [["Sn", "1a", 0, 0, 0], ["Nb", "1d", "1/3", "2/3", 0.5], ["Te", "2g", 0, 0, 0.3162]], "relaxed_in": "r²SCAN+rVV10", "starting_structure": "a calculated one from the Alexandria database"}, "ground_state": {"method": "r²SCAN+rVV10", "program": "dft", "energy_above_hull_meV_per_atom": 115, "magnetic_order": "none"}, "notes_on_the_results": {"notes": ["The plasma frequency is 3.92 eV in the ab plane and 1.50 along c, with a root mean square of 3.31. On their own k-mesh, these sums have 0.65 states per eV and atom at the Fermi level.", "The resistivity times λ is 18.0 × 10⁻¹⁶ Ω m² in the ab plane and 77.3 along c, with a harmonic mean of 24.2."]}, "run_times": {"this_property": ["r²SCAN+rVV10 single point with band energies, 2 runs (4 atoms, 484 k-points): 13 s (bands at 63 k-points) and 13 s (bands at 148 k-points) on 4 vCPUs (AMD EPYC).", "r²SCAN+rVV10 single point with band energies (4 atoms, 484 k-points, bands at 320 k-points): 9 s on 16 vCPUs (AMD EPYC).", "BoltzTraP2, band interpolation and Boltzmann transport, 2 runs (4 atoms, 3 bands): 12 s (63 irreducible k-points) and 12 s (148 irreducible k-points) on 4 vCPUs (AMD EPYC).", "Together these used 5.7 vCPU-minutes."]}}